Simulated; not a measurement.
{"formula": "Ba2ScO3F", "space_group": "I4mm", "property": "Bader charges", "method": {"name": "r²SCAN, with Bader's analysis of the density", "program": "our DFT code", "known_error": "In our tests on over 100 crystals, our DFT code's and VASP's mean charges of an element differed by 0.01 e in the median, and by about 0.3 e at most, in perchlorates, where our DFT code's match a calculation with all the electrons."}, "notes": ["A Bader charge is not an oxidation state: in a salt it's usually smaller, and in an alloy it also counts how the atoms share the space.", "Our own script averages the atoms' charges, and gives any maximum of the density on a bond between two like atoms of a non-metal or metalloid to those atoms.", "The remaining notes are on the crystal's structure and ground state.", "The gap in r²SCAN is typically 20 to 30% too narrow, by our tests."], "values": {"mean_charges_e": {"Ba": 1.56, "Sc": 2.04, "O": -1.43, "F": -0.87}, "mean_basin_volumes_Å3": {"Ba": 24.1, "Sc": 8.3, "O": 14.9, "F": 15.2}}, "structure": {"cell": {"a": 4.148, "c": 13.523}, "sites": [["Ba", "2a", 0, 0, 0], ["Ba", "2a", 0, 0, 0.275], ["Sc", "2a", 0, 0, 0.6258], ["O", "2a", 0, 0, 0.4764], ["O", "4b", 0, 0.5, 0.1447], ["F", "2a", 0, 0, 0.8036]], "relaxed_in": "r²SCAN", "starting_structure": "a calculated one from the Materials Project"}, "ground_state": {"method": "r²SCAN", "program": "our DFT code", "energy_above_hull_meV_per_atom": 0, "magnetic_order": "none"}, "run_times": {"this_property": ["Our DFT code, r²SCAN single point with Bader charges (7 atoms, 400 k-points): 10 s on 4 vCPUs (AMD EPYC)."]}}